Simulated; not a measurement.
{"formula": "CuGa2AsTe2", "space_group": "I-4m2", "property": "point defect", "of": {"defect": "Nd on Cu's site"}, "method": {"name": "HSE06 supercell at one k-point, with the atoms held where r²SCAN+rVV10 left them after a search in PBEsol, and corrected for its size, with the 4f electrons of Nd held in the core, as many as Nd³⁺ has", "program": "VASP 6.6.1, with our DFT code for the band gap and the permittivities, our DFT code for the step to the valence-band top, and pydefect 0.10.1 for the correction", "known_error": "This sort of defect wasn't checked systematically, but donors' levels deeper than 0.1 eV were 0.3 eV from measured ones on average, and anion vacancies' 0.5 eV; any level at which the 4f shell of Nd gains or loses an electron is missing, and so is any charge that needs one. Any check of this hybrid's levels against measurement, here or in the notes, used r²SCAN's step from the supercell's highest filled level to the valence-band top. None was repeated with the hybrid's own step, which is used here. That step is calculated in our DFT code, and is taken to be the same in VASP."}, "notes": ["The remaining notes are on the crystal's structure and ground state.", "The ground state's two gaps alone don't show whether spin–orbit coupling has inverted the bands.", "r²SCAN+rVV10 puts Cu's and Ag's filled d levels too high, so such a compound's gap is typically 0.6 to 1.1 eV too narrow, and can close.", "With spin–orbit coupling a gap in r²SCAN+rVV10 is usually too narrow, unless the bands are inverted, so it needn't be nearer the real one than the gap without."], "caution": "Some of these results are doubtful; see the notes after them.", "structure": {"cell": {"a": 4.141, "c": 17.755}, "sites": [["Cu", "2a", 0, 0, 0], ["Ga", "4e", 0, 0, 0.3266], ["As", "2c", 0, 0.5, 0.25], ["Te", "4f", 0, 0.5, 0.582]], "relaxed_in": "r²SCAN+rVV10", "starting_structure": "a calculated one, made by putting other elements into a structure from the Materials Project or the Crystallography Open Database and relaxing it with the learned potential PET-OMat"}, "values": {"host_band_gap_eV": 0.94, "stable_charges": [2, 0], "further_charges_may_be_stable": true, "transition_levels": [{"charges": "+2/0", "above_valence_band_eV": 0.63, "below_conduction_band_eV": 0.31}]}, "ground_state": {"method": "r²SCAN+rVV10", "program": "our DFT code", "energy_above_hull_meV_per_atom": 17, "magnetic_order": "none"}, "notes_on_the_results": {"notes": ["Charges from +2 to 0 were calculated, in a supercell of 54 atoms whose images lie 12.4 Å apart. There, at one mean-value k-point, away from Γ, VASP relaxed 13 defect structures with PBEsol, and then, with r²SCAN+rVV10, the best at each charge that the defect held. A relaxation stops, often at its first step in the second functional, once it is predicted to gain under 4 meV more in the first or 8 meV in the second, and that gain is counted. One that runs out of steps may have up to 50 meV left. The size correction (after Kumagai and Oba) uses a static permittivity of 12.3 to 12.5 by axis, from our DFT code's perturbation theory with r²SCAN. That functional gives this crystal a direct gap of only 0.42 eV, so the permittivity is a rough one, from a coarse k-mesh that avoids the points of high symmetry.", "VASP then ran HSE06 on three of the defect's structures and on the perfect cell, with the atoms held. Those are the states that were stable in r²SCAN or might become so, and the hybrid hasn't tested any other charge. The valence-band top is the perfect cell's highest level, moved by HSE06's own step from its k-point to the true top, and the gap of 0.9 eV is HSE06's by our DFT code. These values leave out spin–orbit coupling, which narrows the ground state's gap by 0.15 eV. The step from the perfect cell's highest filled level to the valence-band top is 0.23 eV, by two HSE06 runs in our DFT code on r²SCAN+rVV10's structures: the perfect supercell at its one k-point, and the crystal's own cell on a k-mesh. Having only one k-point shifts that level, usually downwards through the exact exchange, and counting the step from it cancels that error.", "As the Fermi level rises through the gap, the defect's charge goes from +2 to 0. (+2/0) lies 0.63 eV above the valence-band top and 0.31 eV below the conduction-band bottom. It takes more than one electron at once, but there the charge +1 lies 0.02 eV higher, so near that a negative U isn't shown. No negative state was found to be stable in the gap.", "Counting from the valence-band top, the study from r²SCAN+rVV10's energies, in the same gap, has (+2/+1) at 0.60 eV; (+1/0) at 0.65 eV.", "At a charge of +2, it has 5 Te at 2.89 to 3.45 Å, 1 Cu at 3.02 Å and 2 Ga at 3.30 to 3.35 Å, where Cu had 4 Te at 2.53 Å (of which 1 Te is now 3.70 Å away), and lies 1.7 Å off the site. At a charge of 0, it has 2 Ga at 2.71 to 3.17 Å, 1 Cu at 2.94 Å, 1 As at 3.02 Å and 4 Te at 3.02 to 3.13 Å, where Cu had 4 Te at 2.53 Å (of which 1 Te is now 4.55 Å away), and lies 2.3 Å off the site.", "At a charge of 0 at least one starting structure didn't settle, or rearranged the whole cell, and is left out. The 4f electrons of Nd are held in the core, so any band edge, level or trapping that they would bring is left out. No run was made at a negative charge, since the search stops where PBEsol shows no level of the defect's own for more electrons, so such a state isn't ruled out.", "At a charge of 0 it has moved so far that it is really an interstitial beside a vacancy. Only the nearest neighbours are listed, so longer bonds may be left out."]}, "run_times": {"this_property": ["Our DFT code, r²SCAN single point, 2 runs (6 atoms): 8 s (64 k-points) and 9 s (243 k-points) on 4 vCPUs (AMD EPYC).", "Our DFT code, r²SCAN single point with band energies, 3 runs (6 atoms): from 9 s (147 k-points, bands at 4 k-points) to 16 s (144 k-points, bands at 87 k-points) on 4 vCPUs (AMD EPYC), summing to 38 s.", "Our DFT code, HSE06 single point with band energies (6 atoms, 147 k-points, bands at 4 k-points): 87 s on 16 vCPUs (AMD EPYC).", "Our DFT code, HSE06 single point (6 atoms, 147 k-points): 37 s on 16 vCPUs (AMD EPYC).", "Our DFT code, r²SCAN DFPT permittivity and Born charges with their ground state (6 atoms, 64 k-points): 4.2 min on 4 vCPUs (AMD EPYC).", "Our DFT code, r²SCAN DFPT Γ-point phonons with their ground state (6 atoms, 64 k-points): 18 min on 4 vCPUs (AMD EPYC).", "pydefect, finite-size charge corrections, 19 runs: 2 to 3 s each on 4 vCPUs, summing to 44 s.", "Our DFT code, HSE06 single point of the perfect supercell for the step to the valence-band top (54 atoms, 1 k-point): 21 s on 16 vCPUs (Intel Xeon).", "Our DFT code, HSE06 single point with band edges for the step to the valence-band top (6 atoms, 108 k-points): 11 s on 16 vCPUs (Intel Xeon).", "Its runs, timed or not, include those on the perfect crystal, and the semilocal search for the defect's structures."]}}